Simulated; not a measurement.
{"formula": "BaMgO2", "space_group": "Cmcm", "property": "large polarons", "method": {"name": "r²SCAN, by Fröhlich's model and Feynman's solution of it, from the band masses, the Born charges and the vibrations at Γ", "program": "dft", "known_error": "In our tests on six simple semiconductors and halides, the electrons' coupling lay within 20% of the value that follows from measurements in five (listed by Devreese, arXiv:cond-mat/0004497) and was half of it in CuCl (whose measured phonon we took from memory), and holes, edges of d or f bands and compounds of Pb, Bi or Po weren't tested."}, "notes": ["Masses are in electron masses, at the polar phonons' energy from each band edge, and α is the Fröhlich coupling. The model leaves out short-range forces, which can trap a carrier whatever its α.", "Here k is in the reciprocal vectors of the cell that is given.", "The remaining notes are on the crystal's structure and ground state.", "The gap in r²SCAN is typically 20 to 30% too narrow, by our tests."], "caution": "The crystal's structure or ground state is in some doubt; see the notes after the results.", "values": {"electron_frohlich_coupling": 2.91, "electron_polaron_binding_meV": 148, "electron_polaron_mass_m_e": 1.1, "hole_frohlich_coupling": 5.17, "hole_polaron_binding_meV": 270, "hole_polaron_mass_m_e": null, "mean_longitudinal_polar_phonon_meV": 49}, "structure": {"cell": {"a": 3.484, "b": 12.075, "c": 5.985}, "sites": [["Ba", "4c", 0, 0.3717, 0.25], ["Mg", "4c", 0, 0.1039, 0.25], ["O", "4a", 0, 0, 0], ["O", "4c", 0, 0.6887, 0.25]], "relaxed_in": "r²SCAN", "starting_structure": "a calculated one from the Open Quantum Materials Database"}, "ground_state": {"method": "r²SCAN", "program": "dft", "energy_above_hull_meV_per_atom": 72, "magnetic_order": "none"}, "notes_on_the_results": {"notes": ["ε∞ is 3.60 and ε₀ is 16.0, and 1/ε∞ − 1/ε₀, as a mean over directions, is 0.214. The longitudinal polar modes that screen most lie between 26 and 84 meV. One mean stands for them only roughly.", "Electrons, at the zone-boundary point k = (0, 1, 0): the conductivity mass is 0.56, and α uses ⟨√m⟩² = 0.61. Summed over the polar modes, α is 2.91, and with a mean phonon of 49 meV the length √(ħ/2mω) is 11.3 Å. The polaron is bound by 148 meV, and its mass is 1.1. With the band's anisotropy, the coupling is taken to add to the polaron's mass as α = 3.23 would in a round band. By direction and band, the masses run from about 0.31 to 1.2 or more, so one mass stands for them only roughly.", "Holes, at a point near k = (0.31, 1, 0.03): the conductivity mass is 1.7, and α uses ⟨√m⟩² = 1.9. Summed over the polar modes, α is 5.17, and with a mean phonon of 48 meV the length √(ħ/2mω) is 6.4 Å. The polaron is bound by 270 meV, and its mass is 11. With the band's anisotropy, the coupling is taken to add to the polaron's mass as α = 5.97 would in a round band. By direction and band, the masses run from about 1.0 to 5.6 or more, so one mass stands for them only roughly. The polaron's mass counts as no value, since at so strong a coupling it rises steeply with any error in α, and the carrier may trap itself. Another valley at the zone-boundary point k = (0.5, 0.5, 0), 0.06 eV further from the gap, is left out.", "The remaining notes are on the crystal's structure and ground state.", "The crystal's relaxation began in space group Pnma with 16 atoms in the primitive cell, and ended within 0.03 Å of the higher symmetry of space group Cmcm.", "Another structure of this formula, one from the Materials Project in space group P3_121, lies 17 meV per atom below the crystal."]}, "run_times": {"this_property": ["r²SCAN DFPT Γ-point phonons, permittivity and Born charges with their ground state (8 atoms, 80 k-points, further k-points of its own for the field's response): 12 s on 16 vCPUs (AMD EPYC).", "r²SCAN single point with band energies, 6 runs (8 atoms, 80 k-points): from 3 s (bands at 1 k-point) to 6 s (bands at 197 k-points) on 4 vCPUs, summing to 27 s.", "Together these used 5.0 vCPU-minutes."]}}